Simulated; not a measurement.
{"formula": "BaBi2F12", "space_group": "P1", "property": "refractive index and optical absorption", "method": {"name": "r²SCAN+rVV10 by independent particles, moved to HSE06's gap, without excitons, local fields, phonons or spin–orbit coupling", "program": "dft", "known_error": "In our tests on 54 crystals with direct gaps over 1.2 eV, it missed the refractive index measured below the gap by 3% on average, while Abbe numbers were about a quarter too high, and absorption near the edge was often only half the measured."}, "notes": ["Local fields would lower the index and the absorption most for light polarised perpendicular to its layers. In our tests on four layered semiconductors, that index less the one within the layers was 0.2 to 0.6 too high, so a large birefringence may be half the real one, and a small one many times too small or of the wrong sign. If p, d or f levels of Bi form a band edge, spin–orbit coupling mixes them, which can brighten a weak or forbidden transition, though not one that parity forbids, and can shrink the spread between polarisations.", "The onsets rest on HSE06's gap, which is too narrow in such halides, and leave out excitons, which lower a real edge and so take back part of that error. In our tests on five, that gap lay from 1.5 eV under the measured edge of absorption to 0.3 above it.", "The remaining notes are on the crystal's structure and ground state.", "The gap of a halide in r²SCAN+rVV10 is typically 25 to 35% too narrow, by our tests."], "caution": "The crystal's structure or ground state is in some doubt; see the notes after the results.", "structure": {"cell": {"a": 5.146, "b": 5.701, "c": 9.095, "alpha": 96.28, "beta": 106.34, "gamma": 111.84}, "sites": [["Ba", "1a", 0, 0, 0], ["Bi", "1a", 0.1067, 0.4626, 0.6428], ["Bi", "1a", 0.4052, 0.6824, 0.2594], ["F", "1a", 0.0565, 0.5324, 0.0448], ["F", "1a", -0.0374, 0.7095, 0.7344], ["F", "1a", 0.1571, 0.3484, 0.299], ["F", "1a", 0.1838, 0.8957, 0.2893], ["F", "1a", 0.3108, 0.242, 0.6054], ["F", "1a", 0.3335, 0.7332, 0.5474], ["F", "1a", 0.4583, 0.6444, 0.8506], ["F", "1a", 0.5497, 0.4571, 0.1471], ["F", "1a", 0.5759, -0.0472, 0.1396], ["F", "1a", 0.7801, 0.8366, 0.4402], ["F", "1a", 0.7436, 0.3163, 0.4512], ["F", "1a", 0.9037, 0.206, 0.7565]], "relaxed_in": "r²SCAN+rVV10", "starting_structure": "a guess, made by putting other elements into another crystal's structure, and relaxing or resizing it with learned potentials"}, "values": {"refractive_index_at_long_wavelengths": 1.58, "electronic_permittivity": 2.51, "refractive_index_at_589_nm": 1.61, "refractive_index_at_589_nm_by_polarisation": {"at 25° from c": 1.59, "at 12° from b": 1.61, "at 45° from a": 1.62}, "birefringence_at_long_wavelengths": 0.033, "birefringence_at_589_nm": 0.036, "abbe_number": 37, "onset_of_direct_absorption_at_1_per_μm_eV": 4.77, "onset_above_band_gap_eV": 0.15, "onset_of_direct_absorption_at_10_per_μm_eV": 5.1, "direct_absorption_at_589_nm_per_μm": 0, "efficiency_of_an_ideal_solar_cell_0.5_μm_thick_by_direct_absorption_percent": 0.0}, "ground_state": {"method": "r²SCAN+rVV10", "program": "dft", "energy_above_hull_meV_per_atom": 38, "magnetic_order": "none"}, "notes_on_the_results": {"notes": ["Every transition is moved up by 1.46 eV, which makes the least direct gap 4.68 eV, as in HSE06. The band gap in HSE06 is 4.62 eV, and without phonons nothing is absorbed between the two.", "The transition across r²SCAN+rVV10's least direct gap, at Γ, is weak: its Kane energy 2|p|²/m is 0.08 eV, as a mean over polarisations. No transition at that point up to 3.0 eV higher has a mean Kane energy of 1 eV.", "Some polarisation reaches 1 per μm at 4.72 eV, and at 4.86 eV all of them do, a spread of 0.13 eV. The first polarisation lies at 54° from b and the last at 42° from b, 88° apart.", "Up to 12 eV, the mean ε₂, smoothed by 0.1 eV, has peaks of 1.5 at 6.2 eV and 6.7 at 8.6 eV.", "The remaining notes are on the crystal's structure and ground state.", "The crystal's relaxation moved far from the starting structure.", "The crystal lies 38 meV per atom above another structure of this formula, one built by analogy with a form of AgBi₂F₁₂, in space group P-1."]}, "run_times": {"this_property": ["HSE06 single point with band energies (15 atoms, 24 k-points, bands at 4 k-points): 17 s on 16 vCPUs (AMD EPYC).", "r²SCAN+rVV10 single point with independent-particle optics (15 atoms, 80 k-points, 40-point k-mesh for the optics, 116 bands, k·p interpolation between the k-points): 30 s on 16 vCPUs (AMD EPYC).", "r²SCAN+rVV10 single point with independent-particle optics (15 atoms, 80 k-points, 1 k-point for the optics, 30 empty bands): 23 s on 16 vCPUs (AMD EPYC).", "Together these used 19 vCPU-minutes."]}}